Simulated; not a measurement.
{"formula": "V5Mo2", "space_group": "C2/m", "property": "surface energy and work function", "of": {"face": "(0 0 1)", "terminations": ["half a plane of Mo, with V at 0.72 Å beneath it as cut", "half a plane of Mo, with V at 0.78 Å beneath it as cut"]}, "method": {"name": "r²SCAN on a slab", "program": "dft", "known_error": "In our r²SCAN tests, work functions were 0.2 eV too low on average and up to 0.7 (37 faces of 16 crystals), and five elements' mean surface energies within 21% of measurement; compounds' are untested."}, "notes": ["The surface stress is rough: in our test on one face of a metal, it went from 0.8 to 1.9 N/m with the mesh and the thickness.", "The cut leaves half of one plane on each side, and a face that ends in a whole plane can have very different values.", "The slab's two sides differ, so its energy and stress are their means, and any pair of numbers is in the order of the terminations.", "The slab is bare and stoichiometric. A learned potential (PET-OMat) chose its cut and starting positions, from which r²SCAN relaxed it, with its middle held. A reconstruction may have been missed, and no other thickness was tried."], "structure": {"cell": {"a": 9.118, "b": 4.199, "c": 5.126, "beta": 97.94}, "sites": [["V", "2a", 0, 0, 0], ["V", "4i", 0.1474, 0, 0.5698], ["V", "4i", 0.289, 0, 0.1352], ["Mo", "4i", 0.4273, 0, 0.7111]], "relaxed_in": "r²SCAN", "starting_structure": "a guess, made by putting other elements into another crystal's structure, and relaxing or resizing it with learned potentials", "slab": {"atoms": 42, "thickness_A": 15.2, "surface_cell": {"a": 5.02, "b": 7.78, "gamma": 101.2}}}, "values": {"mean_surface_energy_J_per_m2": 3.16, "work_function_eV": [3.66, 3.68], "mean_tensile_surface_stress_averaged_over_directions_N_per_m": 1.9, "outer_atoms_move_out_from_slab_middle_A": [{"Mo": -0.23}, {"Mo": -0.24}]}, "ground_state": {"method": "r²SCAN", "program": "dft", "energy_above_hull_meV_per_atom": 4, "magnetic_order": "none"}, "notes_on_the_results": {"notes": ["The cut breaks 36.6 V–Mo (2.55 to 3.06 Å), 31.3 V–V (2.61 to 3.04 Å) and 5.2 Mo–Mo (2.69 to 3.07 Å) bonds per nm², for the two new faces together.", "Another cut of this face gives 3.17 J/m², as the mean of its two sides.", "Another cut of this face gives 3.16 J/m², as the mean of its two sides.", "Another cut of this face gives 3.2 J/m²."]}, "run_times": {"this_property": ["The learned potential PET-OMat, first guess at the structure, which DFT may not use (7 atoms): 11 s on 4 vCPUs (AMD EPYC).", "The learned potential PET-OMat, screening and relaxations of candidate slabs, 4 runs (at most 112 atoms): from 35 s (1 face) to 2.5 min (16 faces) on 16 vCPUs (AMD EPYC), summing to 4.4 min.", "r²SCAN relaxation in a fixed cell, 7 runs (cell with vacuum): from 54 s (21 atoms, 72 k-points, 6 steps) to 7.0 min (42 atoms, 40 k-points, 10 steps) on 16 vCPUs (Intel Xeon), summing to 20 min.", "r²SCAN single point, 12 runs: from 28 s (7 atoms, 13×13×13 k-mesh) to 3.0 min (42 atoms, 77 k-points, cell with vacuum) on 16 vCPUs, summing to 17 min.", "Together these used 11 vCPU-hours.", "These runs were for 7 cuts of its faces together."]}}